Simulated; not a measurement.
{"formula": "BaNiRu2O8", "space_group": "C2/m", "property": "electronic permittivity and Born charges", "method": {"name": "HSE06 perturbation theory, with the ions held, on the structure from r²SCAN+U (U = 2.4 eV on Ni), in its magnetic order", "program": "dft", "known_error": "In our tests of HSE06 on 15 magnetic insulators, beside four in which it gave no value or didn't finish, the electronic permittivity was typically 6% from the measured one, and no crystal's mean error was much over 10%, except in two compounds of Eu, whose values were 20 and 51% too high, but no tested crystal had a moment on a 4d or 5d metal."}, "notes": ["The indices and the reflectance, at normal incidence, hold well below the gap and above the vibrations, and the polarisability is by Clausius and Mossotti's relation. A single permittivity is a mean over directions, and the single index and the reflectance follow from the mean electronic permittivity. The principal indices are listed lowest first, and the birefringence is their spread.", "Tensors have x along a and y in the plane of a and b, and a Born tensor is that of the atom at its site's listed position, with a row for each direction of the field. An element's sites are numbered in the structure's order.", "The remaining notes are on the crystal's structure and ground state.", "r²SCAN+U can choose the wrong magnetic order, or give one to a crystal that really has none."], "caution": "Some of these results are doubtful; see the notes after them.", "values": {"electronic_permittivity": 4.05, "refractive_index": 2.01, "principal_refractive_indices": [1.941, 1.995, 2.098], "birefringence": 0.156, "reflectance_below_the_gap": 0.113, "electronic_polarisability_Å3_per_formula_unit": 22.3, "electronic_permittivity_tensor": [[3.91, 0, 0.1], [0, 4.4, 0], [0.1, 0, 3.84]], "born_charges_e": [{"site": "Ba", "mean": 2.98, "tensor": [[2.42, 0, 0.56], [0, 3.01, 0], [-0.65, 0, 3.51]]}, {"site": "Ni", "mean": 2.49, "tensor": [[2.49, 0, -0.94], [0, 3.09, 0], [0.56, 0, 1.9]]}, {"site": "Ru", "mean": 4.03, "tensor": [[3.67, 0, 0.26], [0, 4.45, 0], [0.02, 0, 3.97]]}, {"site": "O1", "mean": -1.43, "tensor": [[-2.03, 0, -0.88], [0, -0.74, 0], [-0.98, 0, -1.53]]}, {"site": "O2", "mean": -1.69, "tensor": [[-1.46, 0, 0.55], [0, -1.01, 0], [0.92, 0, -2.61]]}, {"site": "O3", "mean": -1.82, "tensor": [[-1.32, -1.11, 0.13], [-1.02, -2.88, -0.05], [0.04, 0.07, -1.27]]}]}, "structure": {"cell": {"a": 8.417, "b": 5.719, "c": 7.724, "beta": 95.92}, "sites": [["Ba", "2a", 0, 0, 0], ["Ni", "2c", 0, 0, 0.5], ["Ru", "4i", 0.3833, 0, 0.7008], ["O", "4i", 0.2362, 0, 0.5238], ["O", "4i", 0.3117, 0, 0.9087], ["O", "8j", -0.0007, 0.2408, 0.3038]], "relaxed_in": "r²SCAN+U (U = 2.4 eV on Ni)", "starting_structure": "a calculated one from the Alexandria database"}, "ground_state": {"method": "r²SCAN+U", "program": "dft", "energy_above_hull_meV_per_atom": 88, "magnetic_order": "antiferromagnetic"}, "notes_on_the_results": {"notes": ["Where the gap without exact exchange is narrow or closed, as it is here, HSE06's electronic permittivity can be far off.", "The structure's stability wasn't tested in HSE06. In r²SCAN+U a vibration at Γ is imaginary, at 47i cm⁻¹.", "The remaining notes are on the crystal's structure and ground state.", "The crystal has moments on Ru, which has no U, and in our tests on such compounds the gap in r²SCAN+U was typically a third of HSE06's.", "The ground state leaves out spin–orbit coupling, which is strong on Ru, and can change or remove the moments, and with them the order and any gap."]}, "run_times": {"this_property": ["HSE06 single point (24 atoms, 24 k-points, spin-polarised): 97 s on 16 vCPUs (Intel Xeon).", "HSE06 DFPT permittivity and Born charges with their ground state (24 atoms, 24 k-points, further k-points of its own for the field's response, spin-polarised): 20 min on 32 vCPUs (Intel Xeon).", "Together these used 11 vCPU-hours."]}}